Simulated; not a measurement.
{"formula": "Sc9MgIn2", "space_group": "P4/mmm", "property": "relaxed structure and formation energy", "method": {"name": "r²SCAN", "program": "dft", "known_error": "On alloys and other crystals with few anions or none in our tests, it missed measured formation enthalpies by 0.05 eV per atom and volumes by 1.5% on average. Its competing phases and elements may have used any of our builds. Put on one zero, their energies agreed within 0.13 meV per atom in nine of ten, but about one magnetic run in fifty ended in another state."}, "notes": ["A learned potential took the relaxation's first steps, and DFT finished it. No distortion of lower symmetry was looked for, except any that an order of spins or orbitals brings, so the crystal may be unstable against one.", "The hull is built from a list of measured and predicted phases of these elements, in the same method. Most of those were relaxed by a learned potential and then loosely by DFT, which in a few left the potential's cell as it was.", "In our tests the cohesive energies of 22 transition metals missed by 0.4 eV per atom on average, and a compound carries its elements' errors in proportion.", "The states at the Fermi level are averaged over about 0.1 eV.", "A label such as Sc1 counts that element's sites, in the structure's order.", "The formation energy is relative to hcp Sc (ferromagnetic in r²SCAN, unlike the real metal; the moments lower that metal by about 40 meV per Sc atom), hcp Mg and tetragonal In.", "Our list of phases has no other structure of this formula, so none was compared.", "r²SCAN can give a metal moments that are too large, or that the real one lacks, and can choose the wrong order."], "structure": {"cell": {"a": 4.538, "c": 13.732}, "sites": [["Sc", "1a", 0, 0, 0], ["Sc", "2e", 0, 0.5, 0.5], ["Sc", "2g", 0, 0, 0.3364], ["Sc", "4i", 0, 0.5, 0.1715], ["Mg", "1c", 0.5, 0.5, 0], ["In", "2h", 0.5, 0.5, 0.335]], "relaxed_in": "r²SCAN", "before_relaxation": {"source": "a calculated one from the Alexandria database", "space_group": "P4/mmm", "cell": {"a": 4.53, "c": 13.684}, "sites": [["Sc", "1a", 0, 0, 0], ["Sc", "2e", 0, 0.5, 0.5], ["Sc", "2g", 0, 0, 0.3351], ["Sc", "4i", 0, 0.5, 0.1703], ["Mg", "1c", 0.5, 0.5, 0], ["In", "2h", 0.5, 0.5, 0.3345]]}}, "values": {"formation_energy_eV_per_atom": -0.229, "energy_above_hull_meV_per_atom": 33, "cohesive_energy_eV_per_atom": 3.79, "band_gap_eV": 0.0, "states_at_fermi_level_per_eV_per_atom": 0.78, "unenhanced_sommerfeld_coefficient_mJ_per_K2_per_mol_of_atoms": 1.84, "density_g_per_cm3": 3.87, "volume_Å3_per_atom": 23.56, "magnetic_order": "ferromagnetic", "kind_of_order_is_decided_in_this_method": true, "net_moment_μB_per_formula_unit": 5.45, "dimensions_of_bonding": 3, "is_polar": false, "nearest_neighbours_Å": {"Sc–In": 3.19, "Sc–Sc": 3.19, "Sc–Mg": 3.21}, "neighbours": {"Sc1": "4 Mg at 3.21 Å and 8 Sc at 3.27 Å [cuboctahedron]", "Sc2": "8 Sc (4 at 3.19 and 4 at 3.21 Å) and 4 In at 3.21 Å [cuboctahedron]", "Sc3": "8 Sc (4 at 3.19 and 4 at 3.20 Å) and 4 In at 3.21 Å [cuboctahedron]", "Sc4": "2 In at 3.19 Å, 8 Sc (2 at 3.20, 4 at 3.21 and 2 at 3.27 Å) and 2 Mg at 3.27 Å [cuboctahedron]", "Mg": "12 Sc (4 at 3.21 and 8 at 3.27 Å) [cuboctahedron]", "In": "12 Sc (4 at 3.19 and 8 at 3.21 Å) [cuboctahedron]"}, "lowest_mixture_of_other_formulas": [{"formula": "Sc3In", "space_group": "P6_3/mmc", "share_of_atoms": 0.667, "formation_energy_eV_per_atom": -0.382, "structure_is_from": "the Materials Project"}, {"formula": "Sc4Mg3", "space_group": "I4/mmm", "share_of_atoms": 0.194, "formation_energy_eV_per_atom": -0.036, "structure_is_from": "Alexandria"}, {"formula": "Sc", "share_of_atoms": 0.139}], "energy_above_that_mixture_meV_per_atom": 33}, "notes_on_the_results": {"notes": ["The relaxed crystal is itself among the listed phases, one from Alexandria."]}, "run_times": {"relaxation_and_ground_state": ["The learned potential PET-MAD, first guess at the structure, which DFT may not use (12 atoms): 17 s on 4 vCPUs (AMD EPYC).", "r²SCAN single point, 12 runs (12 atoms): from 8 s (144 k-points, light settings) to 65 s (144 k-points, spin-polarised, light settings) on 4 vCPUs (AMD EPYC), summing to 4.9 min.", "r²SCAN single point, 2 runs (12 atoms, spin-polarised): 11 s (144 k-points, light settings) and 19 s (324 k-points) on 16 vCPUs (AMD EPYC).", "r²SCAN relaxation, 2 runs (12 atoms, 128 k-points, 4 steps): 12 s and 19 s (spin-polarised) on 16 vCPUs (AMD EPYC).", "r²SCAN single point with band energies (12 atoms, 324 k-points, bands at 102 k-points, spin-polarised): 29 s on 16 vCPUs (AMD EPYC).", "Together these used 45 vCPU-minutes."]}}